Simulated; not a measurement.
{"formula": "Y4RhPd2", "space_group": "R-3m", "property": "plasma frequency and Fermi velocity", "method": {"name": "r²SCAN", "program": "The DFT code and BoltzTraP2 26.3.1", "known_error": "In our tests on 28 metals, its plasma frequencies missed the measured ones by 13% in the median and were mostly too high, most of all in the magnets Fe and FeSn, at 1.7 and 2.6 times the measured."}, "notes": ["BoltzTraP2 interpolated the bands from 144 irreducible k-points. The sums over the Fermi surface are at 300 K, without spin–orbit coupling. The plasma frequency is Drude's, unscreened. All electrons are taken to have one mean free path λ, which isn't calculated. Correlations that make electrons heavier are left out."], "values": {"plasma_frequency_eV": 3.82, "rms_fermi_velocity_1e5_m_per_s": 5.02, "resistivity_times_mean_free_path_1e-16_ohm_m2": 17.6, "lowest_plasma_frequency_eV": 3.58, "highest_plasma_frequency_eV": 3.94, "resistivity_times_mean_free_path_along_best_axis_1e-16_ohm_m2": 16.8, "resistivity_times_mean_free_path_along_worst_axis_1e-16_ohm_m2": 19.6}, "structure": {"cell": {"a": 4.867, "c": 24.181}, "sites": [["Y", "6c", 0, 0, 0.1233], ["Y", "6c", 0, 0, 0.3739], ["Rh", "3a", 0, 0, 0], ["Pd", "6c", 0, 0, 0.2502]], "relaxed_in": "r²SCAN", "starting_structure": "a calculated one from the Alexandria database"}, "ground_state": {"method": "r²SCAN", "program": "dft", "energy_above_hull_meV_per_atom": 70, "magnetic_order": "none"}, "notes_on_the_results": {"notes": ["The plasma frequency is 3.94 eV in the ab plane and 3.58 along c, with a root mean square of 3.82. On their own k-mesh, these sums have 0.52 states per eV and atom at the Fermi level.", "The resistivity times λ is 16.8 × 10⁻¹⁶ Ω m² in the ab plane and 19.6 along c, with a harmonic mean of 17.6."]}, "run_times": {"this_property": ["r²SCAN single point with band energies, 2 runs (7 atoms, 256 k-points): 30 s (bands at 58 k-points) and 36 s (bands at 144 k-points) on 4 vCPUs (Intel Xeon).", "r²SCAN single point with band energies (7 atoms, 256 k-points, bands at 320 k-points): 10 s on 16 vCPUs (Intel Xeon).", "BoltzTraP2, band interpolation and Boltzmann transport, 2 runs (7 atoms): 5 s (4 bands, 58 irreducible k-points) and 5 s (5 bands, 144 irreducible k-points) on 4 vCPUs (AMD EPYC).", "Together these used 7.7 vCPU-minutes."]}}